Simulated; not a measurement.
{"formula": "K2Na4Be2O5", "space_group": "P4_2/mnm", "property": "Seebeck coefficient against doping and temperature", "of": {"carriers": "holes"}, "method": {"name": "Boltzmann equation at a constant relaxation time, on r²SCAN's bands with spin–orbit coupling", "program": "The DFT code and BoltzTraP2 26.3.1", "known_error": "In our only tests with gaps over 1 eV in r²SCAN, on three oxides and TiCoSb, whose gaps reach 2.2 eV, it fell short of all 14 measured coefficients, typically by a third. Our checks add no k-points between the lines that a note describes, so a value can occasionally be off by several times what they show, above all where many bands cross near an edge, as in a supercell."}, "notes": ["Each mass is that of one parabolic band with as many holes and the same conductivity or Seebeck coefficient.", "The values without an axis are for grains of all orientations side by side.", "While one sign of carrier conducts, the coefficient depends on how the relaxation time changes with energy, and not on its length. The second set of values has scattering in proportion to the density of states, which in doped crystals missed measurements by more, nearly always falling short, and sometimes had the wrong sign.", "Doping only moves the Fermi level in the static crystal's bands, which is crude at 10²¹ per cm³. Phonon drag and polarons are left out, and whether the crystal can be so doped or so heated isn't calculated.", "The remaining notes are on the crystal's structure and ground state.", "The gap in r²SCAN is typically 20 to 30% too narrow, by our tests."], "caution": "Some of these results are doubtful; see the notes after them.", "values": {"net_doping_per_cm3": [1e+18, 1e+19, 1e+20, 1e+21], "seebeck_coefficient_microvolt_per_K": {"300 K": [808, 609, 410, 207], "600 K": [819, 620, 421, 217], "900 K": [825, 626, 427, 224]}, "seebeck_coefficient_with_scattering_by_density_of_states_microvolt_per_K": {"300 K": [835, 637, 438, 233], "600 K": [833, 634, 435, 230], "900 K": [832, 634, 435, 231]}, "seebeck_coefficient_by_axis_microvolt_per_K": {"a": {"300 K": [810, 612, 413, 209], "600 K": [819, 620, 421, 217], "900 K": [823, 624, 425, 221]}, "c": {"300 K": [781, 582, 384, 183], "600 K": [817, 618, 420, 218], "900 K": [846, 648, 449, 250]}}, "conductivity_over_relaxation_time_1e18_per_ohm_m_s": {"300 K": [0.0032, 0.033, 0.32, 3.2], "600 K": [0.0026, 0.026, 0.26, 2.5], "900 K": [0.002, 0.02, 0.2, 1.9]}, "conductivity_over_relaxation_time_by_axis_1e18_per_ohm_m_s": {"a": {"300 K": [0.0045, 0.045, 0.45, 4.4], "600 K": [0.0036, 0.036, 0.36, 3.4], "900 K": [0.0028, 0.028, 0.28, 2.6]}, "c": {"300 K": [0.00083, 0.0083, 0.082, 0.75], "600 K": [0.00058, 0.0058, 0.058, 0.55], "900 K": [0.00048, 0.0048, 0.048, 0.45]}}, "fermi_level_below_the_valence_band_top_eV": {"300 K": [-0.2, -0.14, -0.08, -0.02], "600 K": [-0.43, -0.31, -0.19, -0.06], "900 K": [-0.66, -0.49, -0.31, -0.12]}, "conductivity_mass_in_electron_masses": {"300 K": [8.7, 8.7, 8.7, 8.9], "600 K": [11, 11, 11, 11], "900 K": [14, 14, 14, 15]}, "seebeck_mass_in_electron_masses": {"300 K": [11, 11, 11, 10], "600 K": [6.2, 6.2, 6.1, 5.5], "900 K": [4.3, 4.3, 4.3, 3.9]}, "highest_power_factor_over_relaxation_time_1e10_W_per_m_K2_s": {"300 K": 14, "600 K": 12, "900 K": 9.6}, "doping_at_that_power_factor_per_cm3": {"300 K": 1e+21, "600 K": 1e+21, "900 K": 1e+21}, "seebeck_coefficient_at_that_power_factor_microvolt_per_K": {"300 K": 207, "600 K": 217, "900 K": 224}, "gap_of_these_bands_eV": 3.17}, "structure": {"cell": {"a": 5.923, "c": 9.948}, "sites": [["K", "4f", 0.32, 0.32, 0], ["Na", "4d", 0, 0.5, 0.25], ["Na", "4e", 0, 0, 0.2256], ["Be", "4g", 0.1873, 0.8127, 0], ["O", "2a", 0, 0, 0], ["O", "8j", 0.2257, 0.2257, 0.3619]], "relaxed_in": "r²SCAN", "starting_structure": "a calculated one from the Materials Project"}, "ground_state": {"method": "r²SCAN", "program": "dft", "energy_above_hull_meV_per_atom": 0, "magnetic_order": "none"}, "notes_on_the_results": {"notes": ["The holes are so heavy that they may hop rather than move in bands, which the calculation assumes.", "The bands have a gap of 3.17 eV, against a gap of 3.17 eV without spin–orbit coupling.", "Within 0.3 eV of their top, the valence bands have maxima at R (one valley), at R (2 valleys, 0.02 eV lower) and at M (one valley, shared by 2 bands, 0.29 eV lower). Valleys with a barrier of under 15 meV between them count as one. Where two bands cross, the interpolation can make the crossing look like a valley.", "The sums count the calculated bands' states within 1.2 eV of the band edges, with BoltzTraP2's limit on the Fermi function's argument (fd._FD_XMAX) set to 60. For the second set, our script finds the mean squared velocity at each energy in bins of 0.005 meV, on up to eight randomly shifted k-meshes.", "BoltzTraP2 interpolated the bands from 387 k-points that symmetry leaves distinct, and misses further points near the edges by about 1 meV. The crystal's lattice planes lie up to 9.9 Å apart, so each k-point near a band edge was put on a line of 16 across the zone, at right angles to those planes. As a check, the sums were repeated with lines of half as many, and with a Fourier series that is smoother from one line to the next, each time with other random shifts. That changes the given tables of Seebeck coefficients and conductivities by 1% or less, with a coefficient's size taken as at least 86 μV/K and at most 500.", "The highest power factor is sought among the dopings of 10¹⁷ to 10²¹ per cm³ that give the coefficient the carriers' own sign, and leave the Fermi level within 0.5 eV of the gap. At 300, 600 and 900 K it is still rising at one of those limits."]}, "run_times": {"this_property": ["r²SCAN+SOC single point with band energies, 3 runs (26 atoms, 36 k-points): from 24 s (bands at 86 k-points) to 29 s (bands at 24 k-points) on 16 vCPUs, summing to 77 s.", "r²SCAN+SOC single point with band energies, 2 runs (26 atoms, 36 k-points, bands at 151 k-points): 2.6 to 3.0 min each on 16 vCPUs (Intel Xeon).", "BoltzTraP2, band interpolation and Boltzmann transport, 3 runs (26 atoms, 18 bands): from 14 s to 17 s (both of those: 387 irreducible k-points) on 4 vCPUs (AMD EPYC), summing to 46 s.", "BoltzTraP2, band interpolation and search for valleys (26 atoms, 18 bands, 91 irreducible k-points): 2 s on 4 vCPUs (AMD EPYC).", "Together these used 1.9 vCPU-hours."]}}